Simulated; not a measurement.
{"formula": "V6PdSn", "space_group": "Pm-3", "property": "Bader charges", "method": {"name": "r²SCAN, with Bader's analysis of the density", "program": "our DFT code", "known_error": "In our tests on over 100 crystals, our DFT code's and VASP's mean charges of an element differed by 0.01 e in the median, and by about 0.3 e at most, in perchlorates, where our DFT code's match a calculation with all the electrons."}, "notes": ["A Bader charge is not an oxidation state: in a salt it's usually smaller, and in an alloy it also counts how the atoms share the space.", "Our own script averages the atoms' charges, and gives any maximum of the density on a bond between two like atoms of a non-metal or metalloid to those atoms.", "Electrons between the atoms, as in an electride, count as an atom's unless the density has a maximum there.", "The values leave out spin–orbit coupling.", "The remaining notes are on the crystal's structure and ground state.", "r²SCAN can give a metal moments that are too large, or that the real one lacks, and can choose the wrong order."], "caution": "The crystal's structure or ground state is in some doubt; see the notes after the results.", "values": {"mean_charges_e": {"V": 0.51, "Pd": -1.73, "Sn": -1.3}, "mean_basin_volumes_Å3": {"V": 12.5, "Pd": 20.8, "Sn": 22.3}}, "structure": {"cell": {"a": 4.907}, "sites": [["V", "6f", 0.2428, 0, 0.5], ["Pd", "1a", 0, 0, 0], ["Sn", "1b", 0.5, 0.5, 0.5]], "relaxed_in": "r²SCAN", "starting_structure": "a calculated one from the Open Quantum Materials Database"}, "ground_state": {"method": "r²SCAN", "program": "our DFT code", "energy_above_hull_meV_per_atom": 57, "magnetic_order": "antiferromagnetic"}, "notes_on_the_results": {"notes": ["The remaining notes are on the crystal's structure and ground state.", "In its magnetic order, a distortion strains the crystal by up to 1.3% and shifts atoms by up to 0.03 Å, which is averaged out in the structure that is given."]}, "run_times": {"this_property": ["Our DFT code, r²SCAN single point with Bader charges (8 atoms, 686 k-points, spin-polarised): 61 s on 16 vCPUs (AMD EPYC)."]}}